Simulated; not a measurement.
{"formula": "YWO4", "space_group": "C2", "property": "dielectric response", "method": {"name": "r²SCAN+U (U = 3 eV on W) finite displacements for the vibrations and the Born charges, by forces and Berry phases, and HSE06 perturbation theory for the electronic permittivity, at 0 K, in its magnetic order", "program": "dft", "known_error": "In our tests of this method on magnetic insulators in which HSE06 gave a value, most of them with a U, the electronic permittivity was typically 5% from the measured one (12 crystals, whose mean errors reached 10%), and the static one typically 7% (15, many measured at room temperature, whose mean errors reached 21%), but no tested crystal had a moment on a 4d or 5d metal."}, "notes": ["Perturbation theory here doesn't take r²SCAN with spin, so the electronic permittivity is HSE06's, on the same structure.", "The indices and the reflectance, at normal incidence, hold well below the gap and above the vibrations, and the polarisability is by Clausius and Mossotti's relation. A single permittivity is a mean over directions, and the single index and the reflectance follow from the mean electronic permittivity. The principal indices are listed lowest first, and the birefringence is their spread.", "Tensors have x along a and y in the plane of a and b, and a Born tensor is that of the atom at its site's listed position, with a row for each direction of the field. An element's sites are numbered in the structure's order.", "The listed frequencies are harmonic, at Γ and transverse, with each degenerate set given once. Stability away from Γ wasn't calculated.", "The static permittivity is for a cell that keeps its shape, so it leaves out any part from a piezoelectric strain.", "The values leave out spin–orbit coupling.", "The remaining notes are on the crystal's structure and ground state.", "The gap in r²SCAN+U may be too narrow, but a U on Mo or W can also open a gap in a crystal that is really a metal.", "The magnetic orders were compared without spin–orbit coupling, which is strong on W, and can change which is lowest.", "r²SCAN+U can choose the wrong magnetic order, or give one to a crystal that really has none."], "caution": "Some of these results are doubtful; see the notes after them.", "values": {"static_permittivity": 21.8, "electronic_permittivity": 5.98, "ionic_permittivity": 15.8, "refractive_index": 2.45, "principal_refractive_indices": [2.233, 2.501, 2.587], "birefringence": 0.355, "reflectance_below_the_gap": 0.176, "electronic_polarisability_Å3_per_formula_unit": 10.9, "static_permittivity_tensor": [[29.3, 0, -9.3], [0, 15.7, 0], [-9.3, 0, 20.2]], "electronic_permittivity_tensor": [[5.8, 0, -0.85], [0, 6.26, 0], [-0.85, 0, 5.88]], "born_charges_e": [{"site": "Y1", "mean": 4.24, "tensor": [[4.77, 0, 0.23], [0, 3.95, 0], [0.76, 0, 4.01]]}, {"site": "Y2", "mean": 4.22, "tensor": [[4.32, 0, -0.24], [0, 3.91, 0], [0.15, 0, 4.42]]}, {"site": "W1", "mean": 4.51, "tensor": [[5.1, 0, -1.54], [0, 4.44, 0], [-1.36, 0, 3.98]]}, {"site": "W2", "mean": 6.46, "tensor": [[6.5, 0, -1.14], [0, 6.56, 0], [-1.39, 0, 6.32]]}, {"site": "O1", "mean": -2.38, "tensor": [[-3.1, -1.13, 0.4], [-1.24, -2.66, 0.58], [0.46, 0.48, -1.38]]}, {"site": "O2", "mean": -2.6, "tensor": [[-3.32, 1.01, 0.58], [0.84, -2.71, -0.67], [0.28, -0.62, -1.75]]}, {"site": "O3", "mean": -2.34, "tensor": [[-1.71, -0.27, 0.18], [-0.22, -1.93, 0.6], [0, 0.75, -3.39]]}, {"site": "O4", "mean": -2.39, "tensor": [[-2.21, 0.3, 0.19], [0.35, -2.12, -0.36], [0.17, -0.39, -2.84]]}], "infrared_active_frequencies_cm-1": [124, 126, 133, 158, 166, 180, 193, 200, 215, 224, 226, 248, 266, 280, 290, 333, 333, 352, 360, 382, 422, 432, 447, 476, 540, 542, 558, 608, 658, 671, 711, 733, 845], "permittivity_that_each_adds": [0.03, 0.07, 1.36, 1.99, 0.21, 0.5, 1.55, 3.14, 0.0, 0.89, 0.24, 0.01, 1.73, 0.0, 0.26, 0.68, 0.01, 0.18, 0.26, 0.14, 0.07, 0.49, 0.07, 0.0, 0.05, 0.71, 0.41, 0.23, 0.1, 0.17, 0.01, 0.18, 0.03], "other_optical_frequencies_cm-1": [], "highest_polar_longitudinal_frequency_cm-1": 857}, "structure": {"cell": {"a": 6.908, "b": 10.954, "c": 5.079, "beta": 130.28}, "sites": [["Y", "2a", 0, 0, 0], ["Y", "2b", 0, 0.2693, 0.5], ["W", "2a", 0, 0.5343, 0], ["W", "2b", 0, 0.7272, 0.5], ["O", "4c", 0.147, 0.8394, 0.417], ["O", "4c", 0.1556, 0.4195, 0.8922], ["O", "4c", 0.235, 0.6654, 0.9513], ["O", "4c", 0.2421, 0.6066, 0.4748]], "relaxed_in": "r²SCAN+U (U = 3 eV on W)", "starting_structure": "a calculated one from the Alexandria database"}, "ground_state": {"method": "r²SCAN+U", "program": "dft", "energy_above_hull_meV_per_atom": 46, "magnetic_order": "antiferromagnetic"}, "notes_on_the_results": {"notes": ["Of the 15.8 that the ions add to the mean permittivity, 3.14 comes from the vibration at 200 cm⁻¹ (kinetic energy 53% Y and 39% O), 1.99 from that at 158 cm⁻¹ (44% Y, 32% O and 24% W) and 1.73 from that at 266 cm⁻¹ (87% O). The lowest vibration that adds 0.1 or more is at 133 cm⁻¹ (41% W, 33% Y and 27% O), and adds 1.36. The polar vibrations' mean frequency, weighted by what each adds and taken over inverse squares, is 205 cm⁻¹.", "The lowest optical vibration's kinetic energy is 72% W, 17% Y and 12% O, and the highest one's 98% O.", "Where the gap without exact exchange is narrow or closed, as it is here, HSE06's electronic permittivity can be far off.", "For comparison, the crystal was relaxed again and calculated wholly in PBEsol, with a U of 6.2 eV on W. Its volume there is 1.1% smaller. Its gap on the k-mesh is then 1.50 eV. That gives a mean electronic permittivity of 5.19 and a static one of 20.0, with the lowest vibration at 123 cm⁻¹. That relaxation, and any run in PBEsol with phonons or Berry phases, count in this record's times, but not in its values.", "The remaining notes are on the crystal's structure and ground state.", "Another structure of this formula, one built by analogy in space group P2/c, lies 42 meV per atom below the crystal."]}, "run_times": {"this_property": ["r²SCAN+U finite-difference Γ-point phonons with their ground state (24 atoms, 72 k-points, spin-polarised): 18 min on 16 vCPUs (AMD EPYC).", "r²SCAN+U single point with Berry-phase polarisation, 37 runs (24 atoms, 180 k-points, spin-polarised): 46 s to 1.8 min each on 16 vCPUs, summing to 45 min.", "HSE06 single point (24 atoms, 30 k-points, spin-polarised): 3.8 min on 16 vCPUs (AMD EPYC).", "HSE06 DFPT permittivity and Born charges with their ground state (24 atoms, 30 k-points, further k-points of its own for the field's response, spin-polarised): 11 min on 32 vCPUs (AMD EPYC).", "PBEsol+U single point, 4 runs (24 atoms, spin-polarised): from 20 s (3×3×3 k-mesh, light settings) to 37 s (45 k-points) on 4 vCPUs (AMD EPYC), summing to 1.9 min.", "PBEsol+U single point (24 atoms, 144 k-points, spin-polarised): 34 s on 16 vCPUs (AMD EPYC).", "PBEsol+U search for the lowest filling of the orbitals, 2 runs (24 atoms, 12 k-points, spin-polarised, light settings): 15 to 70 s each on 4 vCPUs (AMD EPYC).", "PBEsol+U relaxation (24 atoms, 45 k-points, spin-polarised, 10 steps): 37 s on 16 vCPUs (AMD EPYC).", "PBEsol+U single point with band energies, 2 runs (24 atoms, 144 k-points, spin-polarised): 41 s (bands at 49 k-points) and 44 s (bands at 77 k-points) on 16 vCPUs (AMD EPYC).", "PBEsol+U DFPT Γ-point phonons, permittivity and Born charges with their ground state (24 atoms, 60 k-points, further k-points of its own for the field's response, spin-polarised): 3.3 min on 16 vCPUs (AMD EPYC).", "Together these used 26 vCPU-hours."]}}